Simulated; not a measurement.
{"formula": "MnSn2", "space_group": "I4/mcm", "property": "a structure, formation energy and energy above competing phases from up to four learned potentials", "method": {"name": "a look by learned potentials, starting from the crystal as relaxed in r²SCAN", "program": "UPET 0.3.1; MACE 0.3.16; ASE 3.30", "run_in": "the learned potential PET-OMATPES", "as_run": ["Learned potentials relaxed the crystal again, with its symmetry kept, so the structure and all values here come from their relaxations and not from DFT's. They give no moments and no gap. This is PET-OMATPES's structure."], "in_general": "Up to four learned potentials, and not DFT, relax the crystal, its elements and its likeliest competing phases: PET-MAD 1.6 and PET-OMATPES, which learned r²SCAN, and PET-OMat and MACE-MPA-0, which learned PBE. The first that suits it gives the values. None has dispersion or tells magnetic orders apart. For nine in ten dense, nonmagnetic crystals, volume was within 1% of r²SCAN's, and energy above competing phases within 25 meV per atom. ASE relaxes each structure, and our own scripts compare their energies. A gas is taken as a solid, with a fixed correction to r²SCAN's gas in the potentials that learned that functional.", "caveats": ["In our tests against r²SCAN, PET-OMATPES's formation energies were typically 0.05 eV too low for each Mn (with a scatter of 0.07)."]}, "notes": ["potential | learned from | space group | volume (Å³ per atom) | formation energy (eV per atom) | height above the lowest mixture (meV per atom) | height above the formula's lowest other listed structure (meV per atom)", "Fixed settings of the potentials' relaxations of a crystal and its competing phases, unless a run says otherwise: BFGS moves the atoms and the cell together, in steps of up to 0.15 Å, until the forces are under 0.003 eV/Å or ten energies in a row lie within 0.04 meV per atom. It stops after 300 steps, or fewer in a cell of over 20 atoms, and has then settled only if its energy moved by under 2 meV per atom in the last fifth of those steps."], "structure": {"cell": {"a": 6.733, "c": 5.577}, "sites": [["Mn", "4a", 0, 0, 0.25], ["Sn", "8h", 0.1656, 0.6656, 0]], "relaxed_in": "r²SCAN", "starting_structure": "a measured one from the Crystallography Open Database"}, "values": {"volume_in_a_learned_potential_at_its_own_relaxed_structure_in_Å³_per_atom": 21.29, "formation_energy_in_a_learned_potential_at_its_own_relaxed_structures_in_eV_per_atom": -0.009, "energy_above_competing_phases_in_a_learned_potential_at_its_own_relaxed_structures_in_meV_per_atom": 74}, "notes_on_the_results": {"notes": ["Learned potentials relaxed the crystal again, with its symmetry kept, so the structure and all values here come from their relaxations and not from DFT's. They give no moments and no gap. This is PET-OMATPES's structure.", "Relaxed MnSn₂: space group I4/mcm, 6 atoms in the primitive cell, 21.29 Å³ per atom, 7.60 g/cm³", "{\"group\": \"I4/mcm\", \"cell\": {\"a\": 6.774, \"c\": 5.569}, \"sites\": [[\"Mn\", \"4a\", 0, 0, 0.25], [\"Sn\", \"8h\", 0.1658, 0.6658, 0]]}", "Neighbours: Mn has 2 Mn at 2.78 Å and 8 Sn at 2.89 Å. Sn has 4 Mn at 2.89 Å and 11 Sn at 3.18 to 3.58 Å.", "PET-OMATPES | r²SCAN | I4/mcm | 21.29 | −0.009 | 74 | −1", "PET-OMat | PBE | I4/mcm | 19.35 | −0.013 | −13 | 2", "MACE-MPA-0 | PBE | I4/mcm | 20.21 | 0.008 | 30 | −5", "Each potential's energies are on its own scale. It relaxed the elements too, and the listed phases that were likeliest to compete: 8 compounds of other formulas and one other structure of this formula. In PET-OMATPES the energy above these competing phases is 74 meV per atom, which is the height above the mixture. The crystal lies within 5 meV per atom of the lowest other listed structure in that potential, which counts as a tie.", "PET-MAD is left out, since it learned from calculations without spin. Given the above, the following numbers count as no result, and can be far off. PET-MAD gave a volume of 18.26 Å³ per atom, a formation energy of 0.165 eV per atom, a height of 165 meV per atom above the lowest mixture and a height of −9 meV per atom above the formula's lowest other listed structure.", "In PET-OMATPES, the lowest mixture is 56% Mn₃Sn₂ (from the Materials Project, space group Pnma) and 44% elemental Sn (space group Fd-3m), by atoms. In PET-OMat and PET-MAD, it is 67% elemental Sn (space group Fd-3m) and 33% elemental Mn (space group I-43m), by atoms. In MACE-MPA-0, it is 67% MnSn (structure by analogy, space group P6/mmm) and 33% elemental Sn (space group Fd-3m), by atoms. In each potential, the formula's lowest other listed structure is MnSn₂ (structure by analogy, space group Fddd).", "In our tests against r²SCAN, PET-OMATPES's formation energies were typically 0.05 eV too low for each Mn (with a scatter of 0.07). The two that learned PBE differ by over 40 meV per atom in a height, although their atoms are arranged alike, so at least one of them is far off here.", "Relaxing the crystal took 13 steps in PET-OMATPES (from PET-OMat's result), 12 steps in PET-OMat and 9 steps in MACE-MPA-0."]}, "run_times": {"this_calculation": ["The learned potentials MACE-MPA-0, PET-MAD, PET-OMat and PET-OMATPES, relaxation in each, 14 runs: from 16 s (6 atoms) to 35 s (20 atoms) on 4 vCPUs, summing to 5.5 min."]}}